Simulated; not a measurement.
{"formula": "BaHgSbF", "space_group": "P4/nmm", "property": "band gap", "method": {"name": "HSE06, without phonons or spin–orbit coupling, but for the values that name the coupling", "program": "dft", "known_error": "In our tests HSE06 closed several narrow gaps, of up to 0.3 eV, and an optical one of 0.75 eV. A zero can also be false where the real crystal has a lower symmetry."}, "notes": ["The calculation keeps the crystal's symmetry, so it could miss a gap that needs orbitals or charges to order, or atoms to pair."], "caution": "The crystal's structure or ground state is in some doubt; see the notes after the results.", "structure": {"origin_choice": 2, "cell": {"a": 4.669, "c": 9.271}, "sites": [["Ba", "2c", 0.25, 0.25, 0.3582], ["Hg", "2a", 0.75, 0.25, 0], ["Sb", "2c", 0.25, 0.25, 0.8085], ["F", "2b", 0.75, 0.25, 0.5]], "relaxed_in": "r²SCAN+rVV10", "starting_structure": "a calculated one from the Alexandria database"}, "values": {"band_gap_eV": 0.0, "band_gap_with_spin_orbit_eV": 0.0}, "ground_state": {"method": "r²SCAN+rVV10", "program": "dft", "energy_above_hull_meV_per_atom": 7, "band_gap_eV": 0.0, "band_gap_with_spin_orbit_eV": 0.0, "magnetic_order": "none"}, "notes_on_the_results": {"notes": ["The valence and conduction bands overlap, by at least 0.11 eV.", "When HSE06 is made self-consistent with spin–orbit coupling, any gap is still under 0.05 eV.", "The remaining notes are on the crystal's structure and ground state.", "The ground state's bands, in r²SCAN+rVV10, touch or overlap only slightly, and that functional can close a real gap.", "Spin–orbit coupling takes the ground state's density of states at the Fermi level from 0.14 to 0.09 per eV per atom."]}, "run_times": {"this_property": ["HSE06 single point with band energies (8 atoms, 64 k-points, bands at 4 k-points): 27 s on 16 vCPUs (Intel Xeon).", "HSE06+SOC single point with band energies (8 atoms, 64 k-points, bands at 1 k-point): 2.1 min on 16 vCPUs (Intel Xeon).", "Together these used 41 vCPU-minutes."]}}